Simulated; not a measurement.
{"formula": "SrPbHf2O6", "space_group": "Imm2", "property": "refractive index and optical absorption", "method": {"name": "r²SCAN with spin–orbit coupling, by independent particles, with the shift that would give HSE06's gap without the coupling, and without excitons, local fields or phonons", "program": "dft", "known_error": "In our tests it missed 15 measured gaps of compounds of Tl, Pb or Bi by 0.4 eV on average, mostly too low, and eight refractive indices were 4% too high."}, "notes": ["Each transition is smeared by 0.1 eV, which limits how well an onset is placed.", "The remaining notes are on the crystal's structure and ground state.", "The gap in r²SCAN is typically 20 to 30% too narrow, by our tests.", "With spin–orbit coupling a gap in r²SCAN is usually too narrow, so it needn't be nearer the real one than the gap without."], "values": {"refractive_index_at_long_wavelengths": 2.19, "electronic_permittivity": 4.79, "refractive_index_at_589_nm": 2.26, "refractive_index_at_589_nm_by_polarisation": {"along a": 2.25, "along b": 2.26, "along c": 2.26}, "birefringence_at_long_wavelengths": 0.013, "birefringence_at_589_nm": 0.013, "abbe_number": 24, "onset_of_direct_absorption_at_1_per_μm_eV": 4.36, "onset_above_band_gap_eV": 0.16, "onset_of_direct_absorption_at_10_per_μm_eV": 4.48, "direct_absorption_at_589_nm_per_μm": 0, "efficiency_of_an_ideal_solar_cell_0.5_μm_thick_by_direct_absorption_percent": 0.0}, "structure": {"cell": {"a": 5.807, "b": 8.143, "c": 5.84}, "sites": [["Sr", "2a", 0, 0, 0], ["Pb", "2b", 0, 0.5, 0.0285], ["Hf", "4d", 0, 0.2491, 0.5077], ["O", "2a", 0, 0, 0.428], ["O", "2b", 0, 0.5, 0.5719], ["O", "8e", 0.2504, 0.2083, 0.7551]], "relaxed_in": "r²SCAN", "starting_structure": "a calculated one, made by putting other elements into a structure from the Materials Project or the Crystallography Open Database and relaxing it with the learned potential PET-OMat"}, "ground_state": {"method": "r²SCAN", "program": "dft", "energy_above_hull_meV_per_atom": 14, "magnetic_order": "none"}, "notes_on_the_results": {"notes": ["Every transition is moved up by 0.66 eV, which without the coupling would make the least direct gap 4.83 eV, as in HSE06. The coupling narrows r²SCAN's least direct gap by 0.47 eV, to 3.70 eV, which the shift makes 4.36 eV. It narrows r²SCAN's band gap by 0.44 eV, and the same change turns the 4.64 eV in HSE06 into 4.20 eV.", "The polarisations' onsets lie close together: their spread, from where one reaches 1 per μm to where all do, is 0.03 eV.", "Up to 11 eV, the mean ε₂, smoothed by 0.1 eV, has peaks of 3.3 at 4.8 eV and 7.1 at 7.5 eV.", "Without the coupling, by the same functional and shift, absorption would reach 1 per μm at 4.83 eV, which is 0.19 eV above its band gap of 4.64 eV; the spread between polarisations would be 0.29 eV; the index at 589 nm would be 2.22; the Abbe number would be 28.1; a film's efficiency would be 0.0%."]}, "run_times": {"this_property": ["r²SCAN single point (10 atoms, 4×4×4 k-mesh): 14 s on 4 vCPUs (Intel Xeon).", "HSE06 single point with band energies (10 atoms, 48 k-points, bands at 5 k-points): 16 s on 16 vCPUs (AMD EPYC).", "r²SCAN+SOC single point with band energies (10 atoms, 4×4×4 k-mesh, with a search for the band edges over many further k-points): 15 s on 16 vCPUs (Intel Xeon).", "r²SCAN+SOC single point with independent-particle optics (10 atoms, 5×5×5 k-mesh, 20×20×20 k-mesh for the optics, 204 bands): 27 min on 16 vCPUs (Intel Xeon).", "r²SCAN single point with independent-particle optics (10 atoms, 5×5×5 k-mesh, 20×20×20 k-mesh for the optics, 102 bands): 2.7 min on 16 vCPUs (Intel Xeon).", "r²SCAN single point with independent-particle optics (10 atoms, 5×5×5 k-mesh, 102 bands, k·p interpolation between the k-points): 70 s on 4 vCPUs (Intel Xeon).", "Together these used 8.1 vCPU-hours."]}}